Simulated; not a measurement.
{"capacitor": "A film of wurtzite Al₀.₆₇Sc₀.₃₃N (0001), 8 cation planes thick, at the polar bulk's lattice, between Pt(111) electrodes, with Nb in place of the metal of the electrode's first plane at the top face", "model": "It's a periodic stack at 0 K, which starts as one domain with abrupt, coherent interfaces, though the search may move their outermost anions. One slab of the electrode joins the film's top to the next image's bottom, which shorts the capacitor. The cell's area is 27.6 Å², each plane has 3 of the film's cations, and the electrodes are strained onto it. The alloy is one ordered arrangement, with the same composition in every layer, and its rarer cations in zigzag chains of neighbours across the film, so its gap can differ from a random alloy's. Unless a change is named, the film starts stoichiometric, in whole bilayers. Polarisation is counted from the flat, layered form's, so it points to the metal-polar face.", "method": "Plane-wave PAW DFT in VASP 6.6.1 at 520 eV, with 6 irreducible k-points, Gaussian smearing of 0.15 eV and no spin. For each face the learned potential PET-MAD proposed structures, from a basin-hopping search of the registry and the outermost atoms' places, at one orientation of the electrode. Where it found several low ones, they were ranked by three DFT steps each, in a film of 6 cation planes whose middle was held as in the bulk. The whole stack's atoms and its third cell vector were then relaxed in r²SCAN+rVV10, with PET-MAD proposing the steps. Every other method is a single point on that structure. A barrier is the distance from the Fermi level to the film's band edge, extrapolated to its outermost cations along the straight line of the electrostatic potential at its middle's atoms, whose slope is the field. In a polar (001) fluorite that line is fitted with a tail from each face, which falls to 31% a plane, so its field is the one that the middle would have without the faces' distortions. r²SCAN+rVV10's edges are those of a crystal that repeats the film's middle, on a Γ-centred mesh and without spin–orbit coupling. Each other method's edges are those, moved by its difference from r²SCAN+rVV10 in the bulk. r²SCAN+rVV10, PBEsol, LDA and RPBE, whose gaps are too small, are each self-consistent in the whole stack, as is TASK, whose gap is wider. The values with HSE06's edges keep r²SCAN+rVV10's potential and Fermi level in the stack. The polarisation is the Berry phase of the crystal that repeats the middle, and the displacement field adds the electrons' response to the film's field, by PBEsol's optical permittivity. A layer's offset is null where it lacks a fifth or more of the bulk's anions. A contact is a pair within 1.2 times the sum of its covalent radii, and isn't a bond where anions lie between two metals.", "known_errors": "These ideal interfaces miss our marks against measured ones, which are rough, oxidised and full of defects. Our 52 barriers with HSE06's edges are a mean of 0.6 eV (28%) off, counting three that we couldn't calculate as wholly wrong, and their changes between electrodes 0.47 eV (94%), with 71% of signs right. In GaN the Fermi level always came out too near the valence band, by up to 1.2 eV. In our own tests, HSE06 in the whole stack differed from its edges alone by a mean of 0.15 eV, and by up to 0.7 (25%). An electrode twice as thick moved two stacks' barriers by up to 0.07 eV (3%), and Quantum ESPRESSO matched VASP's PBEsol barriers to a mean of 0.01 eV (under 1%). The barriers' changes on switching also miss our mark. Eight are a mean of 0.7 eV (130%) from measured ones, which is worse than guessing no change. SrRuO₃'s screening length on BaTiO₃ is 2.1 and 3.4 times two measured ones. An electrode twice as thick moved two stacks' changes by 0.05 eV (14 and 10%). The four built-in voltages that we checked against measurements were a mean of 1.3 V (about 190%) off, and two had the wrong sign. These energies have no measured values to be checked against. Faces of nearly the same energy can have very different barriers, and the search can miss a lower one. Between HfO₂, Hf₀.₅Zr₀.₅O₂ and ZrO₂ on one electrode, beyond the usual shift between those films, 30% of the barriers differed by over 0.25 eV (14% of their mean), and the worst by 2.5 eV, which can reverse the change on switching. So such a difference may come from the face that was found, and not from the film or electrode.", "numerical_checks": {"polarised_upwards": "The relaxation took 4 DFT points, and left a largest force of 0.027 eV/Å. A single point with spin kept some moments, but changed the energy by under 0.005 eV a cell, which is too little to tell whether the stack is magnetic. A finer k-mesh moves PBEsol's barriers by up to 0.006 eV (0.2% of its gap), and the voltage across the film from -0.146 to -0.141 V (by 3%).", "polarised_downwards": "The relaxation took 4 DFT points, and left a largest force of 0.026 eV/Å. A single point with spin ended with moments of up to 0.21 µB, on Pt, and an energy 0.007 eV a cell lower. A finer k-mesh moves PBEsol's barriers by up to 0.002 eV (0.1% of its gap), and the voltage across the film from -1.330 to -1.331 V (by 0%). Spin moves r²SCAN+rVV10's barriers by up to 0.005 eV (0.2% of its gap), and the voltage across the film from -1.445 to -1.452 V (by 0%)."}, "the_film's_bulk": {"lattice": "stress-free", "atoms_in_its_cell": 12, "that_cell's_r²SCAN+rVV10_edges_A": [5.636, 5.657, 4.96], "angles_deg": [90.0, 90.0, 119.9], "gaps_eV": {"r²SCAN+rVV10": 3.28, "PBEsol": 2.8, "LDA": 2.75, "RPBE": 2.94, "TASK": 3.93, "HSE06": 4.2}, "the_polar_phase's_r²SCAN+rVV10_polarisation_across_the_film_uC_per_cm2": 106.3, "its_PBEsol_optical_permittivity": 5.7}, "the_electrodes": {"crystal": "fcc Pt", "face": "Pt(111)", "r²SCAN+rVV10_bulk_a_b_c_A": [3.935, 3.935, 3.935], "principal_strains_to_fit_the_film_percent": [1.8, 1.3], "atomic_planes": 5, "atoms_in_its_first_plane": {"Pt": 4}}, "on_switching": {"about": "Each polarity has its own lowest interfaces, so these include any change in their bonding or registry, which a real electrode may not follow. The effective screening length is ε₀ times the barrier's change over the displacement field's, and is negative where that bonding outweighs the imperfect screening.", "the_bottom_electrode": {"electron_barrier_with_the_polarisation_pointing_away_less_towards_it_eV": {"r²SCAN+rVV10": -0.44, "PBEsol": -0.42, "LDA": -0.4, "RPBE": -0.42, "TASK": -0.45, "the_methods_agree_in_sign": "yes", "PBEsol_on_a_finer_k-mesh": -0.42, "r²SCAN+rVV10_with_spin": -0.44}, "r²SCAN+rVV10_effective_screening_length_A": -0.017}, "the_top_electrode": {"electron_barrier_with_the_polarisation_pointing_away_less_towards_it_eV": {"r²SCAN+rVV10": -0.85, "PBEsol": -0.76, "LDA": -0.74, "RPBE": -0.78, "TASK": -0.92, "the_methods_agree_in_sign": "yes", "PBEsol_on_a_finer_k-mesh": -0.77, "r²SCAN+rVV10_with_spin": -0.85}, "r²SCAN+rVV10_effective_screening_length_A": -0.034}, "built-in_voltage_as_the_top's_electron_barrier_less_the_bottom's_interpolated_to_no_displacement_field_V": {"r²SCAN+rVV10": -0.76, "PBEsol": -0.7, "LDA": -0.71, "RPBE": -0.7, "TASK": -0.91, "the_methods_agree_in_sign": "yes"}, "mean_of_the_two_electron_barriers_upwards_less_downwards_eV": {"r²SCAN+rVV10": 0.21, "PBEsol": 0.17, "LDA": 0.17, "RPBE": 0.18, "TASK": 0.24, "the_methods_agree_in_sign": "yes"}, "energy_polarised_upwards_less_downwards_J_per_m2": {"r²SCAN+rVV10": 2.58, "PBEsol": 2.62, "LDA": 2.67, "RPBE": 2.5, "the_methods_agree_in_sign": "yes", "PBEsol_on_a_finer_k-mesh": 2.65, "r²SCAN+rVV10_with_spin": 2.59}, "r²SCAN+rVV10_voltage_on_the_top_electrode_that_would_make_both_equally_stable_to_first_order_V": -1.16}, "what_the_change_does": {"about": "These are against the same capacitor with no change. The changed face was searched afresh, so they include any change in its reconstruction or registry, which can outweigh a small change's own effect.", "without_the_change": "It stays polar, with 102% of the bulk's polarisation across its middle.", "polarised_upwards": {"outcome": "It stays polar, with 99% of the bulk's polarisation across its middle.", "shift_of_the_top's_electron_barrier_eV": {"r²SCAN+rVV10": -0.54, "PBEsol": -0.5, "LDA": -0.5, "RPBE": -0.49, "TASK": -0.68, "the_methods_agree_in_sign": "yes"}}, "polarised_downwards": {"outcome": "It stays polar, with 107% of the bulk's polarisation across its middle.", "shift_of_the_top's_electron_barrier_eV": {"r²SCAN+rVV10": -1.04, "PBEsol": -0.93, "LDA": -0.93, "RPBE": -0.94, "TASK": -1.23, "the_methods_agree_in_sign": "yes"}}}, "polarised_upwards": {"outcome": "It stays polar, with 99% of the bulk's polarisation across its middle.", "between_the_outermost_cation_planes_A": 17.39, "barriers_at_the_bottom_and_top_eV": {"HSE06's edges on r²SCAN+rVV10's line-up": {"for_electrons": [2.18, 2.02], "for_holes": [2.0, 2.15]}, "r²SCAN+rVV10": {"for_electrons": [1.84, 1.68], "for_holes": [1.42, 1.58]}, "PBEsol": {"for_electrons": [1.53, 1.38], "for_holes": [1.25, 1.39]}, "LDA": {"for_electrons": [1.49, 1.32], "for_holes": [1.23, 1.4]}, "RPBE": {"for_electrons": [1.63, 1.5], "for_holes": [1.29, 1.42]}, "TASK": {"for_electrons": [2.32, 2.05], "for_holes": [1.59, 1.85]}, "PBEsol_on_a_finer_k-mesh": {"for_electrons": [1.52, 1.38], "for_holes": [1.25, 1.39]}}, "upward_field_in_the_film_MV_per_cm": {"r²SCAN+rVV10": -0.9, "PBEsol": -0.8, "LDA": -1.0, "RPBE": -0.8, "TASK": -1.5}, "r²SCAN+rVV10_in_the_middle": {"upward_polarisation_of_its_structure_at_no_field_uC_per_cm2": 105.3, "upward_displacement_field_uC_per_cm2": 104.9, "strain_across_the_film_percent": -0.2}, "r²SCAN+rVV10_cation_planes_from_the_bottom": {"height_A": [0.0, 2.51, 4.99, 7.46, 9.94, 12.42, 14.88, 17.39], "cations'_offset_above_their_layer's_anions_A": [0.43, 0.5, 0.5, 0.5, 0.5, 0.5, 0.49, 0.53], "that_offset_in_the_bulk_A": [0.5, 0.5, 0.5, 0.5, 0.5, 0.5, 0.5, 0.5], "states_at_the_Fermi_level_per_eV_and_cation": [0.021, 0.0031, 0.00034, 7.3e-05, 0.00018, 0.00069, 0.0071, 0.025], "cations'_mean_Bader_charge_e": [2.23, 2.23, 2.22, 2.23, 2.23, 2.23, 2.23, 1.97]}, "r²SCAN+rVV10_interfaces": {"bottom": {"outermost_cations_to_the_electrode's_first_plane_A": 2.57, "that_plane's_buckling_A": 0.4, "outermost_non-metals'_heights_beyond_those_cations_A": {"N": [0.3, 0.49, 0.49]}, "contacts_from_the_film_to_the_electrode": [{"pair": "N–Pt", "per_nm2": 10.9, "shortest_and_mean_A": [2.09, 2.12]}, {"pair": "Sc–Pt", "per_nm2": 14.5, "shortest_and_mean_A": [2.66, 3.31]}, {"pair": "Al–Pt", "per_nm2": 21.7, "shortest_and_mean_A": [3.01, 3.04]}], "Bader_charge_of_the_electrode's_nearer_half_e_per_nm2": 0.17, "outermost_non-metals'_mean_Bader_charges_e": {"N": -1.82}, "search": "PET-MAD relaxed 192 structures, and DFT tried 4. In J/m² over the chosen one they had 0.00, 0.01, 0.24, 0.23 in r²SCAN+rVV10, roughly, and 0.00, 0.07, 0.19, 0.21 on PET-MAD."}, "top": {"outermost_cations_to_the_electrode's_first_plane_A": 2.71, "that_plane's_buckling_A": 0.29, "outermost_non-metals'_heights_beyond_those_cations_A": {"N": [-0.56, -0.56, -0.49]}, "contacts_from_the_film_to_the_electrode": [{"pair": "Sc–Nb", "per_nm2": 25.3, "shortest_and_mean_A": [2.91, 3.74]}, {"pair": "Al–Nb", "per_nm2": 21.7, "shortest_and_mean_A": [3.07, 3.1]}], "Bader_charge_of_the_electrode's_nearer_half_e_per_nm2": -1.76, "outermost_non-metals'_mean_Bader_charges_e": {"N": -2.23}, "search": "Of 192 structures relaxed on PET-MAD, no other was distinct and low enough to try in DFT."}}, "r²SCAN+rVV10_structure": {"formula": "N24Sc8Al16Nb4Pt16", "cell_A": [[5.636, 0.0, 0.0], [-2.818, 4.905, 0.0], [-2.288, 0.781, 31.753]], "atoms_x_y_z_A": "Pt 2.83 3.25 -4.86; Pt 4.14 0.81 -4.86; Pt 1.39 0.90 -4.84; Pt -0.03 3.30 -4.80; Pt 5.59 0.00 -2.82; Pt 4.28 2.32 -2.51; Pt 1.46 2.59 -2.51; Pt -0.21 4.89 -2.42; N 4.56 1.85 -0.49; N 1.74 3.06 -0.49; N 2.09 0.00 -0.30; Sc 5.58 0.00 -0.16; Al 0.00 3.24 0.08; Al 2.82 1.67 0.08; N 0.07 3.13 1.96; N 2.89 1.78 1.96; N 5.48 0.00 2.08; Sc 1.92 0.00 2.45; Al -0.96 1.67 2.53; Al 1.86 3.24 2.53; N 4.60 1.78 4.42; N 1.79 3.13 4.42; N 2.01 0.00 4.62; Sc 5.56 0.00 4.94; Al 0.01 3.22 5.01; Al 2.82 1.69 5.01; N 0.08 3.12 6.89; N 2.90 1.79 6.89; N 5.48 0.00 7.10; Sc 1.94 0.00 7.39; Al -0.96 1.69 7.49; Al 1.86 3.23 7.49; N 4.60 1.79 9.37; N 1.78 3.13 9.37; N 2.02 0.00 9.57; Sc 5.56 0.00 9.88; Al 0.01 3.23 9.97; Al 2.83 1.69 9.97; N 0.09 3.12 11.85; N 2.90 1.79 11.85; N 5.48 0.01 12.06; Sc 1.95 0.00 12.34; Al -0.96 1.69 12.45; Al 1.86 3.22 12.45; N 4.60 1.80 14.33; N 1.78 3.11 14.33; N 2.03 0.01 14.52; Sc 5.57 0.01 14.78; Al 0.01 3.23 14.94; Al 2.82 1.68 14.94; N 2.89 1.80 16.83; N 0.07 3.12 16.84; N 5.44 0.01 16.90; Sc 1.88 0.01 17.38; Al 1.86 3.26 17.39; Al 4.68 1.66 17.40; Nb 4.78 0.02 20.00; Nb 0.49 2.48 20.05; Nb 3.32 2.43 20.06; Nb -0.89 4.90 20.29; Pt 1.91 3.28 22.26; Pt 0.48 0.84 22.32; Pt -0.92 3.24 22.34; Pt 3.35 0.83 22.34; Pt -0.92 4.89 24.64; Pt 1.91 4.89 24.65; Pt 3.30 2.45 24.66; Pt 0.50 2.44 24.66"}}, "polarised_downwards": {"outcome": "It stays polar, with 107% of the bulk's polarisation across its middle.", "between_the_outermost_cation_planes_A": 17.52, "barriers_at_the_bottom_and_top_eV": {"HSE06's edges on r²SCAN+rVV10's line-up": {"for_electrons": [2.61, 1.17], "for_holes": [1.7, 3.15]}, "r²SCAN+rVV10": {"for_electrons": [2.28, 0.83], "for_holes": [1.13, 2.57]}, "PBEsol": {"for_electrons": [1.95, 0.62], "for_holes": [0.97, 2.3]}, "LDA": {"for_electrons": [1.89, 0.58], "for_holes": [0.98, 2.28]}, "RPBE": {"for_electrons": [2.05, 0.71], "for_holes": [1.01, 2.35]}, "TASK": {"for_electrons": [2.77, 1.13], "for_holes": [1.28, 2.92]}, "PBEsol_on_a_finer_k-mesh": {"for_electrons": [1.95, 0.62], "for_holes": [0.97, 2.3]}, "r²SCAN+rVV10_with_spin": {"for_electrons": [2.28, 0.83], "for_holes": [1.12, 2.57]}}, "upward_field_in_the_film_MV_per_cm": {"r²SCAN+rVV10": -8.3, "PBEsol": -7.6, "LDA": -7.5, "RPBE": -7.6, "TASK": -9.3}, "r²SCAN+rVV10_in_the_middle": {"upward_polarisation_of_its_structure_at_no_field_uC_per_cm2": -113.4, "upward_displacement_field_uC_per_cm2": -117.6, "strain_across_the_film_percent": 0.9}, "r²SCAN+rVV10_cation_planes_from_the_bottom": {"height_A": [0.0, 2.55, 5.05, 7.54, 10.04, 12.55, 15.04, 17.52], "cations'_offset_above_their_layer's_anions_A": [-0.6, -0.54, -0.54, -0.54, -0.55, -0.54, -0.53, -0.61], "that_offset_in_the_bulk_A": [-0.5, -0.5, -0.5, -0.5, -0.5, -0.5, -0.5, -0.5], "states_at_the_Fermi_level_per_eV_and_cation": [0.017, 0.0088, 0.00045, 0.00019, 5.8e-05, 0.00044, 0.0044, 0.035], "cations'_mean_Bader_charge_e": [2.18, 2.23, 2.23, 2.22, 2.22, 2.23, 2.23, 2.17]}, "r²SCAN+rVV10_interfaces": {"bottom": {"outermost_cations_to_the_electrode's_first_plane_A": 2.4, "that_plane's_buckling_A": 0.1, "outermost_non-metals'_heights_beyond_those_cations_A": {"N": [-0.64, -0.64, -0.5]}, "contacts_from_the_film_to_the_electrode": [{"pair": "Al–Pt", "per_nm2": 10.9, "shortest_and_mean_A": [2.5, 2.7]}, {"pair": "Sc–Pt", "per_nm2": 14.5, "shortest_and_mean_A": [2.7, 3.11]}], "Bader_charge_of_the_electrode's_nearer_half_e_per_nm2": -5.87, "outermost_non-metals'_mean_Bader_charges_e": {"N": -2.18}, "search": "PET-MAD relaxed 192 structures, and DFT tried 4. In J/m² over the chosen one they had 0.00, 0.02, 0.01, 0.26 in r²SCAN+rVV10, roughly, and 0.00, 0.01, 0.03, 0.30 on PET-MAD."}, "top": {"outermost_cations_to_the_electrode's_first_plane_A": 2.55, "that_plane's_buckling_A": 0.07, "outermost_non-metals'_heights_beyond_those_cations_A": {"N": [0.21, 0.8, 0.84]}, "contacts_from_the_film_to_the_electrode": [{"pair": "N–Nb", "per_nm2": 25.3, "shortest_and_mean_A": [2.3, 2.38]}, {"pair": "Al–Nb", "per_nm2": 14.5, "shortest_and_mean_A": [2.72, 2.94]}, {"pair": "Sc–Nb", "per_nm2": 14.5, "shortest_and_mean_A": [2.78, 3.26]}], "Bader_charge_of_the_electrode's_nearer_half_e_per_nm2": 5.27, "outermost_non-metals'_mean_Bader_charges_e": {"N": -2.1}, "search": "PET-MAD relaxed 192 structures, and DFT tried 2. In J/m² over the chosen one they had 0.00, 0.29 in r²SCAN+rVV10, roughly, and 0.00, 0.25 on PET-MAD."}}, "r²SCAN+rVV10_structure": {"formula": "N24Sc8Al16Pt16Nb4", "cell_A": [[5.636, 0.0, 0.0], [-2.818, 4.905, 0.0], [2.749, 1.016, 31.551]], "atoms_x_y_z_A": "Pt -1.73 3.88 -6.97; Pt 1.09 3.87 -6.96; Pt -0.33 1.42 -6.96; Pt 2.51 1.42 -6.94; Pt 1.09 0.60 -4.72; Pt -0.31 3.04 -4.71; Pt 3.92 0.59 -4.69; Pt 2.52 3.05 -4.69; Pt -0.32 4.66 -2.46; Pt 1.09 2.20 -2.40; Pt 2.52 4.65 -2.39; Pt 3.93 2.22 -2.36; Sc 0.82 4.89 -0.03; Al 3.71 3.21 0.00; Al 0.88 1.65 0.03; N -2.73 4.88 0.50; N 2.67 1.75 0.64; N -0.14 3.12 0.64; Al 2.74 1.65 2.52; Al -0.08 3.22 2.52; Sc 2.80 4.88 2.61; N 0.72 4.88 3.00; N 3.78 3.10 3.14; N 0.96 1.76 3.14; Al 3.71 3.20 5.01; Al 0.89 1.66 5.01; Sc 0.80 4.88 5.11; N -2.73 4.88 5.45; N 2.66 1.77 5.65; N -0.16 3.09 5.65; Al 2.74 1.67 7.52; Al -0.08 3.20 7.52; Sc 2.83 4.88 7.57; N 0.74 4.88 7.95; N 3.78 3.11 8.15; N 0.96 1.75 8.15; Al 3.70 3.21 10.03; Al 0.89 1.65 10.03; Sc 0.82 4.88 10.07; N -2.74 4.88 10.49; N 2.67 1.75 10.64; N -0.15 3.11 10.64; Al 2.74 1.64 12.51; Al -0.08 3.21 12.51; Sc 2.80 4.88 12.64; N 0.70 4.88 13.01; N 3.78 3.08 13.13; N 0.96 1.78 13.13; Al 3.70 3.19 14.98; Al 0.88 1.67 14.99; Sc 0.79 4.88 15.16; N -2.73 4.88 15.36; N 2.63 1.81 15.68; N -0.19 3.04 15.68; Sc -2.79 4.87 17.49; Al 2.80 1.63 17.53; Al -0.02 3.21 17.53; N 0.80 4.87 17.72; N 1.03 1.72 18.31; N -1.79 3.12 18.36; Nb 0.99 4.88 20.02; Nb -1.77 4.90 20.07; Nb -0.39 2.36 20.08; Nb 2.40 2.47 20.08; Pt 2.43 0.81 22.25; Pt -0.39 0.77 22.26; Pt 1.00 3.26 22.26; Pt -1.80 3.25 22.29"}}, "notes_on_the_results": {"doubts": ["With the film polarised upwards, the top electrode's plane 1, counted from the film, slid over the next by 1.6 Å, out of its crystal's stacking.", "With the film polarised downwards, the top electrode's plane 1, counted from the film, slid over the next by 1.6 Å, out of its crystal's stacking."]}, "run_times": ["r²SCAN+rVV10 relaxation of the film's bulk crystal in VASP (12 atoms): 1,844 s on 32 vCPUs (AMD EPYC).", "r²SCAN+rVV10, PBEsol, LDA, RPBE, TASK band edges of the film's bulk crystal in VASP (12 atoms): 82 s on 32 vCPUs (Intel Xeon).", "HSE06 band edges of the film's bulk crystal in VASP (12 atoms): 927 s on 32 vCPUs (AMD EPYC).", "r²SCAN+rVV10 Berry phases and PBEsol optical permittivity of the film's bulk crystal in VASP (12 atoms): 672 s on 32 vCPUs (AMD EPYC).", "r²SCAN+rVV10 relaxation of an electrode's bulk crystal in VASP (4 atoms): 309 s on 16 vCPUs (AMD EPYC).", "search for an interface's structure with the learned potential PET-MAD, 4 runs (44 atoms): 210 to 265 s each on 32 vCPUs (AMD EPYC, Intel Xeon).", "first relaxation of a capacitor with the learned potential PET-MAD, 12 runs (56 to 68 atoms): 10 to 23 s each on 8 vCPUs (AMD EPYC, Intel Xeon).", "r²SCAN+rVV10 relaxation of a capacitor in VASP, with steps from PET-MAD, 12 runs (56 to 68 atoms): 666 to 2,121 s each on 32 vCPUs (AMD EPYC, Intel Xeon).", "r²SCAN+rVV10 single point of a capacitor in VASP, with Bader charges by critic2, 3 runs (68 atoms): 339 to 491 s each on 32 vCPUs (AMD EPYC).", "PBEsol, LDA, RPBE single points of a capacitor in VASP, 3 runs (68 atoms): 432 to 564 s each on 32 vCPUs (AMD EPYC).", "PBEsol single point of a capacitor in VASP, 3 runs (68 atoms): 292 to 540 s each on 32 vCPUs (AMD EPYC, Intel Xeon).", "r²SCAN+rVV10 single point of a capacitor with spin in VASP, 3 runs (68 atoms): 1,063 to 1,144 s each on 32 vCPUs (AMD EPYC).", "TASK single point of a capacitor in VASP, 3 runs (68 atoms): 407 to 506 s each on 32 vCPUs (AMD EPYC, Intel Xeon).", "r²SCAN+rVV10 band edges and Berry phase of a crystal that repeats the film's middle in VASP, 3 runs (12 atoms): 97 to 129 s each on 32 vCPUs (AMD EPYC)."]}